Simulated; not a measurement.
{"formula": "PbCeWO6", "space_group": "P-31c", "property": "spin–orbit splittings at the band edges", "method": {"name": "r²SCAN with spin–orbit coupling", "program": "dft", "known_error": "In our tests on 11 semiconductors with no atom heavier than tellurium, r²SCAN's split-off energies were typically 5% under the measured ones (in Carrier and Wei, arXiv:cond-mat/0403409), while its gaps are usually too narrow, and its spin splittings have had only one test against measurement (Sakano et al., arXiv:1205.3005)."}, "notes": ["The bands, and so the gap, were made self-consistent with spin–orbit coupling, with no atom moved.", "The crystal has an inversion, which with time reversal keeps every level twofold, so no band's spins are split.", "The remaining notes are on the crystal's structure and ground state.", "The gap in r²SCAN is typically 20 to 30% too narrow, by our tests."], "structure": {"cell": {"a": 5.66, "c": 10.058}, "sites": [["Pb", "2b", 0, 0, 0], ["Ce", "2c", "1/3", "2/3", 0.25], ["W", "2d", "2/3", "1/3", 0.25], ["O", "12i", 0.0413, 0.3942, 0.6436]], "relaxed_in": "r²SCAN", "starting_structure": "a calculated one from the Alexandria database"}, "values": {"r²SCAN_gap_without_the_coupling_eV": 1.42, "r²SCAN_gap_with_the_coupling_eV": 1.33, "valence_top_at": "Γ", "conduction_bottom_at": "Γ", "valence_spin_splitting_meV": 0, "valence_spin_splitting_coefficient_α_eV_Å": 0, "conduction_spin_splitting_meV": 0, "conduction_spin_splitting_coefficient_α_eV_Å": 0}, "ground_state": {"method": "r²SCAN", "program": "dft", "energy_above_hull_meV_per_atom": 132, "magnetic_order": "none"}, "notes_on_the_results": {"notes": ["Without the coupling, neither edge is a threefold level that lies clear of the other bands, so no split-off energy is given."]}, "run_times": {"this_property": ["r²SCAN+SOC single point with band energies (18 atoms, 48 k-points, with a search for the band edges over many further k-points): 17 s on 16 vCPUs (Intel Xeon)."]}}